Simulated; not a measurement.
{"formula": "Fe2CrGe", "space_group": "F-43m", "property": "orbital make-up of the electronic states", "method": {"name": "r²SCAN, with Löwdin's projections of the states", "program": "our DFT code", "known_error": "In our tests on 61 crystals, our DFT code and VASP agreed within 0.05 eV on a centre and 1 point on a share nine times in ten, but another choice of orbitals often changes a share by 10 to 60% of itself, and typically moves a centre by 0.1 eV, or by 0.3 for an early metal's d and 0.7 for a metal's p."}, "notes": ["Our DFT code projects the states on free atoms' orbitals, made orthogonal by Löwdin's method, and our own script averages over energy, so counts and shares are approximate.", "A shell's centre is the mean energy of the middle 80% of its filled states, over all its element's atoms, and its marks are the means around their 10% and 90% points. Its count includes its share of the bonds, so a formally empty shell has one too.", "Energies are from the Fermi level, and states are counted down to −12 eV, or −17 for Cr 3d, Ge 4s and Ge 4p. A shell may have gaps between its marks, so its centre is a mean and needn't be a level. Weight in a distant band can pull a mark far out, and the centre too.", "Densities of states are of both spins, and are converged to about 5%, except beside narrow peaks and in dips. Those at the Fermi level are averaged over about 0.1 eV, so beside a steep edge they take in its tail.", "The rest of the states lies in shells that aren't named, such as most elements' outer s, or in no orbital, as between the atoms. Most metals' empty p shells aren't projected on, so their neighbours' counts and shares take in part of that weight.", "The remaining notes are on the crystal's structure and ground state.", "r²SCAN puts the magnetic metals Cr, Fe and Co too low in energy beside many of their compounds, so one that has been made can seem unstable, most of all where that element is among its competing phases.", "r²SCAN can give a metal moments that are too large, or that the real one lacks, and can choose the wrong order."], "structure": {"cell": {"a": 5.85}, "sites": [["Fe", "4a", 0, 0, 0], ["Fe", "4c", 0.25, 0.25, 0.25], ["Cr", "4b", 0.5, 0.5, 0.5], ["Ge", "4d", 0.75, 0.75, 0.75]], "relaxed_in": "r²SCAN", "starting_structure": "a calculated one from the Open Quantum Materials Database"}, "values": {"filled_shells": {"Fe 3d": {"electrons_per_atom": 6.8, "centre_eV": -2.91, "lower_mark_eV": -5.0, "upper_mark_eV": -1.0}, "Cr 3d": {"electrons_per_atom": 5.2, "centre_eV": -2.82, "lower_mark_eV": -5.3, "upper_mark_eV": -0.8}, "Ge 4s": {"electrons_per_atom": 1.4, "centre_eV": -10.22, "lower_mark_eV": -11.4, "upper_mark_eV": -5.0}, "Ge 4p": {"electrons_per_atom": 3.3, "centre_eV": -4.61, "lower_mark_eV": -6.8, "upper_mark_eV": -1.7}}, "states_at_the_fermi_level_per_eV_per_atom": 0.34, "mean_states_per_eV_per_atom_in_ranges_from_the_fermi_level": {"−1.5 to 0 eV": 0.78, "−0.3 to 0 eV": 0.26, "0 to 0.3 eV": 0.51, "0 to 1.5 eV": 1.05}, "shares_at_the_fermi_level_percent": {"Cr 3d": 43, "Fe 3d": 42, "Ge 4p": 7, "Ge 4s": 1, "the rest": 7}, "states_at_the_fermi_level_per_eV_per_atom_of_its_element": {"Fe 3d": 0.28, "Cr 3d": 0.58, "Ge 4s": 0.016, "Ge 4p": 0.095}}, "ground_state": {"method": "r²SCAN", "program": "our DFT code", "energy_above_hull_meV_per_atom": 69, "magnetic_order": "ferrimagnetic"}, "notes_on_the_results": {"notes": ["Within 1.5 eV of the Fermi level the density of states, per eV and atom and averaged over about 0.1 eV, is highest (1.65) at +0.95 eV. Within 1.5 eV of the Fermi level it is lowest (0.26) at −0.15 eV."]}, "run_times": {"this_property": ["Our DFT code, r²SCAN single point with density of states (4 atoms, 11×11×11 k-mesh, 19×19×19 k-mesh for the density of states, spin-polarised): 48 s on 4 vCPUs (AMD EPYC)."]}}